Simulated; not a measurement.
{"formula": "LiYbCu2P2", "space_group": "P-3m1", "property": "surface energy and work function", "of": {"face": "(1 0 -1 0)", "termination": "half a plane of LiYb, with CuP at 1.14 Å beneath it as cut"}, "method": {"name": "r²SCAN on a slab", "program": "dft", "known_error": "In our r²SCAN tests on four faces of Fe and Ni, work functions were 0.25 to 1.0 eV too low, and Fe's mean surface energy matched measurement; other magnets' are untested."}, "notes": ["The slab was started in the crystal's magnetic order, and no other was tried at the face.", "Its f electrons can settle in other orbitals than the crystal's, which isn't checked directly. In our tests that moved a metal's surface energy by about 0.1 J/m², and made an oxide's far too high.", "The surface stress is rough: in our test on one face of a metal, it went from 0.8 to 1.9 N/m with the mesh and the thickness.", "The moments are sizes, for each element's outermost atoms, however deep those lie. Each is within a sphere whose radius is about 0.4 of its atom's shortest bond, so a change in that bond at the face changes the value by that alone.", "The cut leaves half of one plane on each side, and a face that ends in a whole plane can have very different values.", "The cut breaks 11.6 Li–Cu (2.52 Å), 11.6 Li–P (2.76 Å), 11.6 Yb–Cu (3.17 Å), 11.6 Yb–P (2.86 Å), 7.7 Cu–P (2.33 Å) and 7.7 Li–Yb (3.27 Å) bonds per nm², for the two new faces together.", "The slab is bare and stoichiometric. A learned potential (PET-OMat) chose its cut and starting positions, from which r²SCAN relaxed it, with its middle held. A reconstruction may have been missed, and no other thickness was tried.", "The values leave out spin–orbit coupling.", "The remaining notes are on the crystal's structure and ground state.", "r²SCAN binds trivalent Yb too weakly, by about 0.6 eV for each Yb atom beyond its usual error, and divalent YbCl₂ by 0.4, in our tests against measurement. It also puts Yb's filled 4f levels too high, which narrows the gap of a compound of divalent Yb or closes it."], "caution": "Some of these results are doubtful; see the notes after them.", "structure": {"cell": {"a": 3.955, "c": 6.537}, "sites": [["Li", "1a", 0, 0, 0], ["Yb", "1b", 0, 0, 0.5], ["Cu", "2d", "1/3", "2/3", 0.1642], ["P", "2d", "1/3", "2/3", 0.7641]], "relaxed_in": "r²SCAN", "starting_structure": "a calculated one from the Materials Project", "slab": {"atoms": 48, "thickness_A": 13.7, "surface_cell": {"a": 6.54, "b": 7.91, "gamma": 90.0}}}, "values": {"surface_energy_J_per_m2": 1.3, "work_function_eV": 2.77, "tensile_surface_stress_averaged_over_directions_N_per_m": 0.7, "outer_atoms_move_out_from_slab_middle_A": {"Li": -0.34, "Yb": -0.23}, "moment_within_spheres_of_topmost_atoms_μB": {"Yb": 0.25}, "their_moment_within_spheres_in_the_crystal_μB": {"Yb": 0.36}}, "ground_state": {"method": "r²SCAN", "program": "dft", "energy_above_hull_meV_per_atom": 0, "magnetic_order": "antiferromagnetic"}, "notes_on_the_results": {"notes": ["Relaxing forms new Cu–P bonds of 2.36 Å in place of severed ones.", "It moves Cu atoms by up to 1.7 Å, so the values are of a face that has rearranged, and may no longer end as it was cut.", "The remaining notes are on the crystal's structure and ground state.", "DFT often gives a metal weak moments that the real one lacks, so this one's may not be real.", "Spin–orbit coupling takes the ground state's density of states at the Fermi level from 0.69 to 0.98 per eV per atom. So large a change may come from a sharp peak, and is then unreliable.", "Spin–orbit coupling takes the ground state's largest spin moment from 0.38 to 0.23 μB."]}, "run_times": {"this_property": ["The learned potential PET-OMat, first guess at the structure, which DFT may not use (12 atoms): 9 s on 4 vCPUs (Intel Xeon).", "The learned potential PET-OMat, screening and relaxations of candidate slabs, 3 runs (at most 96 atoms): from 84 s (1 face) to 2.8 min (12 faces) on 16 vCPUs, summing to 6.4 min.", "r²SCAN relaxation in a fixed cell, 4 runs (spin-polarised, cell with vacuum): from 78 s (48 atoms, 30 k-points, 5 steps) to 11 min (48 atoms, 25 k-points, 8 steps) on 16 vCPUs, summing to 21 min.", "r²SCAN single point, 7 runs (spin-polarised): from 48 s (12 atoms, 1,232 k-points) to 19 min (48 atoms, 56 k-points, cell with vacuum) on 16 vCPUs, summing to 41 min.", "Together these used 18 vCPU-hours.", "These runs were for 4 cuts of its faces together."]}}